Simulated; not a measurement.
{"formula": "LiBiF6", "space_group": "R-3", "property": "lattice thermal conductivity", "of": {"temperature_K": 600}, "method": {"name": "the phonons' Boltzmann equation with three-phonon, four-phonon and isotope scattering, and wave-like tunnelling between branches, on forces from r²SCAN", "program": "The DFT code, phono3py 4.13 and FourPhonon 1.3, with our own scripts for the force constants", "known_error": "In our tests near 300 K, some in PBEsol, crystals that were too anharmonic for this method or had imaginary modes came out at 0.3 to 4 times the measured value."}, "notes": ["The crystal is taken as perfectly ordered, and any mixing of its elements on one kind of site, as in a solid solution, would usually lower the conductivity, and greatly if their masses differ widely.", "Wavevectors q are in the reciprocal axes of the conventional cell.", "The vibrations are calculated without spin–orbit coupling, which can shift them with such heavy atoms.", "The remaining notes are on the crystal's structure and ground state.", "The gap of a halide in r²SCAN is typically 25 to 35% too narrow, by our tests."], "caution": "Some of these results are doubtful; see the notes after them.", "values": {"conductivity_W_per_m_K": null}, "structure": {"cell": {"a": 5.113, "c": 14.006}, "sites": [["Li", "3a", 0, 0, 0], ["Bi", "3b", 0, 0, 0.5], ["F", "18f", 0.0001, 0.3627, 0.7505]], "relaxed_in": "r²SCAN", "starting_structure": "a calculated one from the Materials Project"}, "ground_state": {"method": "r²SCAN", "program": "dft", "energy_above_hull_meV_per_atom": 0, "magnetic_order": "none"}, "notes_on_the_results": {"notes": ["The conductivity isn't settled, since at 600 K the calculated widths of its phonons are on average 16.8% of their frequencies, counting none as over 100%, and we trust this perturbation theory only up to 8%. Without four-phonon scattering, whose calculated rates are unsure once they are so high, the mean width would be 8.3%. The fitted force constants give no imaginary phonon.", "The solution itself came to 1.03 W/(m K), as a mean over directions. That and the figures below may be far off, and count as no values. In our tests, crystals that were too anharmonic mostly came out at 0.4 to 0.9 times their measured conductivities, but CuI at 4 times. The force constants were fitted to the forces in 170 randomly displaced supercells, with Born charges found by perturbation theory with r²SCAN.", "By direction, the solution came to 0.98 W/(m K) in the plane of a and b, and 1.12 along c.", "The heat capacity is 2.98 MJ/(m³ K). In displacements as large as classical thermal motion's, the cubic forces are 29% of the harmonic ones. The strongest bonds set that figure, which says little of a loosely held atom. Over all the modes, most of which carry little heat, the phonons' widths are on average 16.8% of their frequencies, and would be 8.3% without four-phonon scattering. Four-phonon collisions make 24% of the scattering of those that carry the heat.", "Half of the heat is carried by phonons below 37 cm⁻¹, and nine tenths below 195, in a spectrum that reaches 600 and whose widest gap runs from 392 to 501. Half is carried by free paths of over 5.0 nm, in modes that hold 1.1% of the heat capacity. Half is carried by phonons that are faster than 1.8 km/s, and half by those that live longer than 2.5 ps. These medians follow whichever modes still carry the heat, so more scattering can raise them.", "By frequency, in steps of 25 cm⁻¹ from zero, the shares of the heat are 22, 43, 19, 1, 1, 2, 2, 2, 3 and 2%, with 4% above 250. By branch, counted from the lowest at each wavevector, the first 6 carry 29, 31, 25, 0, 0 and 2%, and the other 18 together 13%.", "These are the 8 modes with the largest shares of the heat on this mesh of 1,089 wavevectors, each with its number of equivalent wavevectors, its frequency, speed and lifetime, and their joint share: branch 2 at q = (1/11, 0, 0), ×6, 14 cm⁻¹, 2.5 km/s, 15 ps, 5.3%; branch 3 at q = (0, 0, 1/3), ×2, 26 cm⁻¹, 3.2 km/s, 17 ps, 4.2%; branch 3 at q = (1/11, 0, 0), ×6, 19 cm⁻¹, 3.1 km/s, 5.8 ps, 3.0%; branch 2 at q = (0, 1/11, 1/3), ×6, 19 cm⁻¹, 2.1 km/s, 12 ps, 2.7%; branch 1 at q = (1/11, 0, 0), ×6, 13 cm⁻¹, 2.2 km/s, 8.7 ps, 2.3%; branch 3 at q = (1/11, 0, 1/3), ×6, 32 cm⁻¹, 3.0 km/s, 4.5 ps, 2.2%; branch 2 at q = (2/11, −1/11, 1/3), ×6, 28 cm⁻¹, 2.3 km/s, 7.9 ps, 1.8%; branch 2 at q = (2/11, 0, 0), ×6, 27 cm⁻¹, 2.5 km/s, 6.5 ps, 1.7%. The modes nearest Γ also stand for the longer waves that the mesh misses, so their shares, and those of the lowest frequencies, depend on the mesh. The four-phonon rates are sampled at random, so the lifetime and share of a mode that is scattered mostly that way can be far off.", "It would be 25% higher without four-phonon scattering, the same with one isotope of each element, and the same by relaxation times, which treat every collision as resisting the flow. Tunnelling between modes gives 36% of it, or 0.37 W/(m K), which is left out of the shares of the heat above. Our own correction for the longest sound waves, which phono3py's mesh samples poorly, gives 7% of the conductivity. In grains of 100 nm, whose walls scatter every phonon, it is 0.96 W/(m K), or 93% as much. That includes 0.37 W/(m K) of tunnelling, which was calculated again with the walls' scattering added to the modes' widths. Of the heat in those grains, tunnelling aside, half is carried below 41 cm⁻¹ and nine tenths below 202, and the lowest three branches carry 83%. With tunnelling, the conductivity within such a grain is 0.93 W/(m K) along a, 0.93 along b and 1.02 along c. Tunnelling isn't calculated again for the mean values without four-phonon scattering and with one isotope of each element, but is held at 0.37 W/(m K).", "By the fitted force constants, the lowest optical mode at Γ is 111 cm⁻¹, with 100% of its kinetic energy on F; and the lowest mode of the waves that double the cell, at q = (0, 1/2, 1), is 49 cm⁻¹, with 71% of its kinetic energy on Bi and 27% on F. A mode can be low because its atoms are heavy, so these shares needn't show which atom is held most loosely.", "At 600 K its phonons are strongly damped. Heat then also shifts their frequencies, which is left out, and can change the value by a third or more.", "A separate calculation of its harmonic spectrum, by frozen waves, found no imaginary mode at its own wavevectors."]}, "run_times": {"this_property": ["Drawing of randomly displaced supercells: 1 s on 4 vCPUs (AMD EPYC).", "r²SCAN single point, 174 runs: from 7 s (24 atoms, 12 k-points) to 25 s (40 atoms, 12 k-points) on 4 vCPUs (AMD EPYC), summing to 40 min.", "r²SCAN DFPT permittivity and Born charges with their ground state (8 atoms, 98 k-points, further k-points of its own for the field's response): 6 s on 16 vCPUs (AMD EPYC).", "phono3py and FourPhonon, phonon Boltzmann transport with three-phonon scattering and randomly sampled four-phonon processes, after a fit of force constants to given forces (8 atoms, 1,089 three-phonon q-points): 3.3 min on 16 vCPUs (AMD EPYC).", "Together these used 3.6 vCPU-hours."]}}